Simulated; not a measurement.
{"material": "amorphous SiO₂/largely crystalline HfO₂ with an oxide layer of 50% Ga and 50% Gd", "family": "dipole layers between amorphous silica and largely crystalline hafnia", "design": {"dopant": "Ga", "codopant": "Gd", "share": 50}, "added_cations_1e14_per_cm2": {"Ga": 3.63, "Gd": 3.63}, "method": "Learned potentials made this structure. NEP89 quenched the two films, and PET-MAD relaxed them, and then, with every mass set to 25 u, melted the middle of the stack at 5000 K, held it at 3200 K for 4.5 ps, cooled it to 1400 K in 9 ps and then to 100 K, and relaxed it. r²SCAN in VASP at 420 eV (PAW, Γ point, dipole correction) then relaxed it for up to 12 steps, towards 0.12 eV/Å. Atoms tagged 0 stayed where the potentials put them, and those tagged 2 moved as one body. A threshold shift is the vacuum step of a blank, which is the same stack with a layer of HfO₂, less this stack's. The learned potential is poor for open 4f shells, so it melted Y in place of Gd, and only the DFT relaxation tells the two apart. There Gd is trivalent, with its 4f electrons held in the core, so their levels are left out of the gap. Our DFT code has no PAW file of Eu, Gd or Yb with 4f in the core, so VASP calculated these cells. The undoped ones are our DFT code's.", "check_against_measurements": "This method missed its check: for six elements, differences between mean shifts were 0.32 V off, where 0.25 was allowed and predicting no change gives 0.44. That supports a large change's direction, and not its size. The other quantities are unchecked. No measured shift was compared for Ga. Measured with Gd alone, in other stacks: about −0.35 V from a cap of unknown dose, though +0.11 V without the gate's silicon overlayer (Caraveo-Frescas et al., Applied Physics Letters, 2012).", "limits": "There is no silicon channel, gate metal or fixed charge, and the layer was put at the interface by hand. The potentials have no explicit long-range electrostatics. PET-MAD's energies favour large dipoles more than r²SCAN's do, so it probably exaggerates differences between layers. The slab's free faces can set its gap. The melt's height is fixed by an assumed volume for each oxide, which the added thickness mostly repeats.", "note": "This is one small glass. Its step scatters from glass to glass by 0.6 to 1.2 V, depending on the layer, so only the mean of many is a prediction. A state's shares are of its weight inside VASP's PAW spheres, and another division would give other shares.", "zero_of_the_shifts": "The blank only adds HfO₂ to HfO₂, which should shift nothing, yet its vacuum step lies 0.26 ± 0.05 V from that of the stack with no layer, for an unknown cause. So the zero of these shifts is unsure by about that much, and those from the blank were mostly more negative than the measured ones. This layer's mean shift is negative from the blank and positive from the stack with no layer, so the calculation doesn't show which way it moves a threshold.", "threshold_shift_of_all_cells_V": {"mean": -0.247, "standard_error": 0.072, "cells": 127, "mean_from_the_stack_with_no_layer": 0.017}, "r2SCAN": {"vacuum_step_hafnia_less_silica_eV": -0.627, "slab_gap_eV": 3.903, "highest_filled_state_shares": {"Si": 0.0, "O": 0.94, "Hf": 0.06, "Ga": 0.0, "Gd": 0.0}, "lowest_empty_state_shares": {"Si": 0.04, "O": 0.33, "Hf": 0.24, "Ga": 0.24, "Gd": 0.15}, "threshold_shift_V": -1.465, "largest_force_left_eV_per_angstrom": 0.76, "dopants": {"Ga": {"effective_coordination_number": 4.13, "oxygen_bond_angstrom": 1.882, "share_of_its_oxygens_on_Si": 0.47, "share_of_its_oxygens_on_Hf": 0.6}, "Gd": {"effective_coordination_number": 5.66, "oxygen_bond_angstrom": 2.32, "share_of_its_oxygens_on_Si": 0.32, "share_of_its_oxygens_on_Hf": 0.68}}, "Si_O_Si_bridges": 42, "oxygens_on_one_Si": 12, "O_O_bonds": 0}, "structure_from_the_learned_potentials": {"cell_angstrom": [10.5, 10.5, 29.0], "elements": "Si O Si Si Si O O O O Si O O Si O O O O O Si O O Si O O Si Si O Si O Si O O O O Si O O Si O Si O O O Si Si O Si Si Si O Si O O O Si O O O O O O O O Si O O O O O Si O O O Hf Hf Hf Hf Hf Hf O Hf O Hf O O O O O Hf Hf O O O O Hf O O O Hf O O O O O Hf O O O O Hf Hf Hf Hf O O O O O O O O Hf O Hf O O O Hf O O O O Hf O O O O Hf O Hf O O Hf O O O Ga O O Gd Ga O O O Ga Gd O O Ga O Gd O Gd O", "tags": "11110110001110111110001100100110001001000111100100111100011001000011011112122121111121212221122221111212121121221211221111211221112211222222122211111111111111111111", "positions_angstrom": [[8.5, 8.861, 11.855], [9.613, 10.08, 11.862], [5.685, 8.858, 10.922], [2.344, 7.39, 9.436], [8.864, 7.868, 6.318], [10.467, 2.064, 11.744], [1.621, 6.273, 10.348], [5.533, 2.681, 6.656], [7.373, 4.471, 6.016], [2.384, 2.802, 8.871], [2.245, 8.704, 12.948], [9.167, 3.738, 10.193], [4.926, 4.461, 11.764], [10.433, 10.126, 8.546], [2.972, 0.377, 11.854], [8.837, 1.103, 9.806], [8.73, 8.084, 10.454], [3.354, 1.74, 9.616], [7.758, 7.428, 9.331], [9.747, 3.645, 5.367], [7.304, 3.575, 8.46], [9.928, 2.061, 5.747], [4.509, 8.412, 11.999], [0.12, 7.387, 12.287], [4.35, 5.27, 8.776], [6.373, 3.944, 7.166], [2.51, 8.744, 10.299], [0.784, 9.171, 7.534], [3.167, 4.187, 8.656], [9.314, 4.468, 15.167], [0.308, 4.676, 11.889], [6.188, 0.344, 5.637], [8.029, 0.079, 7.482], [1.421, 7.861, 8.22], [0.071, 3.448, 10.906], [2.064, 2.247, 7.408], [4.922, 0.519, 7.989], [6.457, 2.12, 11.853], [10.311, 8.581, 6.397], [8.949, 4.845, 6.148], [3.718, 6.763, 8.855], [2.204, 5.838, 12.919], [6.953, 9.391, 11.765], [8.498, 4.508, 8.986], [4.753, 0.953, 9.535], [1.906, 10.106, 6.851], [2.13, 1.106, 6.274], [9.24, 1.09, 11.376], [5.07, 1.144, 6.489], [5.334, 5.141, 7.507], [3.072, 9.292, 11.698], [4.812, 9.998, 10.219], [5.895, 1.766, 10.352], [7.842, 5.852, 9.545], [7.746, 10.481, 5.876], [3.649, 1.097, 5.691], [9.071, 6.394, 5.643], [4.98, 5.03, 10.251], [6.406, 3.742, 11.965], [9.815, 1.931, 7.376], [0.899, 1.515, 5.276], [5.597, 1.522, 13.077], [9.45, 4.824, 7.705], [9.256, 0.728, 8.315], [8.181, 7.773, 7.803], [7.981, 8.925, 5.437], [3.776, 3.394, 12.129], [7.945, 1.607, 12.143], [8.751, 1.072, 5.159], [0.996, 6.155, 11.845], [6.245, 7.869, 9.77], [1.109, 3.151, 9.737], [2.52, 2.368, 17.313], [7.122, 9.131, 23.412], [3.629, 1.586, 13.242], [8.872, 6.547, 22.313], [5.37, 1.295, 22.31], [0.379, 8.902, 13.808], [5.37, 6.544, 22.314], [5.733, 4.271, 15.561], [3.701, 5.451, 19.659], [7.22, 1.033, 17.8], [3.898, 3.479, 16.263], [0.741, 0.192, 14.464], [1.869, 10.426, 23.781], [3.744, 10.3, 18.084], [0.125, 5.138, 21.833], [9.279, 6.064, 15.26], [0.121, 9.134, 23.412], [1.87, 6.545, 22.317], [0.117, 10.387, 21.828], [1.809, 1.106, 20.067], [2.672, 2.824, 14.598], [3.619, 10.382, 21.826], [0.121, 3.881, 23.414], [7.122, 2.408, 22.022], [1.868, 2.732, 23.838], [5.46, 6.382, 20.219], [7.083, 7.552, 19.541], [3.737, 7.345, 18.535], [8.879, 6.817, 20.172], [8.872, 7.982, 23.839], [6.761, 9.572, 15.85], [5.37, 10.424, 23.783], [6.993, 0.379, 19.666], [0.122, 7.664, 22.022], [1.948, 6.349, 20.231], [3.202, 5.33, 15.374], [8.869, 10.424, 23.787], [3.667, 8.977, 19.519], [8.872, 1.296, 22.312], [3.621, 9.131, 23.411], [0.095, 0.174, 19.627], [1.87, 7.985, 23.841], [5.243, 1.387, 20.039], [1.274, 7.665, 15.067], [7.123, 10.381, 21.827], [3.62, 7.657, 22.025], [0.308, 6.571, 17.806], [9.286, 8.584, 15.9], [6.949, 7.009, 17.744], [4.774, 10.172, 16.197], [0.12, 2.415, 22.019], [3.369, 1.896, 19.092], [1.197, 8.951, 19.532], [7.122, 7.658, 22.023], [8.868, 5.173, 23.784], [8.544, 10.223, 16.934], [8.862, 1.111, 20.2], [5.706, 9.148, 19.7], [5.371, 2.732, 23.836], [3.617, 5.13, 21.831], [0.281, 7.163, 19.594], [3.005, 3.623, 19.757], [7.118, 5.132, 21.828], [3.62, 2.408, 22.023], [5.369, 5.173, 23.786], [3.619, 3.88, 23.414], [8.872, 2.732, 23.84], [1.868, 1.297, 22.309], [8.303, 9.311, 18.964], [5.371, 7.983, 23.837], [7.121, 3.879, 23.412], [1.87, 5.174, 23.793], [0.302, 3.93, 14.68], [8.815, 1.066, 15.538], [10.446, 7.104, 16.175], [8.031, 4.084, 14.192], [5.088, 5.627, 12.907], [5.168, 6.453, 16.776], [6.486, 5.122, 14.079], [4.357, 4.684, 17.861], [10.358, 0.459, 17.678], [5.071, 1.818, 16.376], [1.983, 4.527, 14.191], [7.206, 2.504, 15.948], [4.263, 8.25, 15.885], [8.647, 8.406, 13.409], [7.668, 8.116, 14.99], [6.42, 6.834, 14.803], [3.534, 7.275, 14.074], [9.089, 3.561, 16.488], [0.468, 1.788, 15.837], [3.813, 0.16, 14.621]]}, "structure_after_r2SCAN": {"cell_angstrom": [10.5, 10.5, 29.0], "elements": "Si O Si Si Si O O O O Si O O Si O O O O O Si O O Si O O Si Si O Si O Si O O O O Si O O Si O Si O O O Si Si O Si Si Si O Si O O O Si O O O O O O O O Si O O O O O Si O O O Hf Hf Hf Hf Hf Hf O Hf O Hf O O O O O Hf Hf O O O O Hf O O O Hf O O O O O Hf O O O O Hf Hf Hf Hf O O O O O O O O Hf O Hf O O O Hf O O O O Hf O O O O Hf O Hf O O Hf O O O Ga O O Gd Ga O O O Ga Gd O O Ga O Gd O Gd O", "tags": "11110110001110111110001100100110001001000111100100111100011001000011011112122121111121212221122221111212121121221211221111211221112211222222122211111111111111111111", "positions_angstrom": [[8.653, 8.809, 11.916], [9.691, 10.08, 11.838], [5.793, 8.912, 10.951], [2.357, 7.411, 9.438], [8.864, 7.868, 6.318], [10.463, 2.092, 11.75], [1.635, 6.322, 10.369], [5.533, 2.681, 6.656], [7.373, 4.471, 6.016], [2.384, 2.802, 8.871], [2.374, 8.598, 12.98], [9.179, 3.781, 10.201], [4.948, 4.493, 11.87], [10.433, 10.126, 8.546], [2.962, 0.317, 11.918], [8.86, 1.118, 9.804], [8.817, 8.02, 10.489], [3.374, 1.762, 9.641], [7.803, 7.448, 9.349], [9.747, 3.645, 5.367], [7.304, 3.575, 8.46], [9.928, 2.061, 5.747], [4.602, 8.418, 11.979], [0.208, 7.397, 12.365], [4.35, 5.27, 8.776], [6.373, 3.944, 7.166], [2.599, 8.764, 10.283], [0.784, 9.171, 7.534], [3.167, 4.187, 8.656], [9.766, 4.342, 15.074], [0.345, 4.715, 11.874], [6.188, 0.344, 5.637], [8.029, 0.079, 7.482], [1.421, 7.861, 8.22], [0.08, 3.475, 10.918], [2.064, 2.247, 7.408], [4.922, 0.519, 7.989], [6.478, 2.08, 11.755], [10.311, 8.581, 6.397], [8.949, 4.845, 6.148], [3.718, 6.763, 8.855], [2.342, 5.832, 12.899], [7.087, 9.315, 11.822], [8.491, 4.52, 8.987], [4.792, 0.999, 9.525], [1.906, 10.106, 6.851], [2.13, 1.106, 6.274], [9.273, 1.075, 11.376], [5.07, 1.144, 6.489], [5.334, 5.141, 7.507], [3.132, 9.24, 11.721], [4.949, 10.104, 10.295], [5.957, 1.896, 10.212], [7.803, 5.86, 9.524], [7.746, 10.481, 5.876], [3.649, 1.097, 5.691], [9.071, 6.394, 5.643], [4.917, 4.976, 10.311], [6.391, 3.678, 12.058], [9.815, 1.931, 7.376], [0.899, 1.515, 5.276], [5.532, 1.339, 12.793], [9.45, 4.824, 7.705], [9.256, 0.728, 8.315], [8.181, 7.773, 7.803], [7.981, 8.925, 5.437], [3.742, 3.516, 12.468], [7.95, 1.58, 12.11], [8.751, 1.072, 5.159], [1.09, 6.164, 11.899], [6.305, 7.952, 9.75], [1.114, 3.144, 9.747], [2.887, 2.184, 17.463], [7.852, 8.674, 23.494], [3.702, 1.356, 13.392], [9.602, 6.09, 22.395], [6.1, 0.838, 22.393], [0.573, 8.816, 13.955], [6.1, 6.087, 22.396], [6.001, 3.865, 15.496], [4.421, 5.121, 19.773], [7.833, 0.839, 18.024], [4.173, 3.356, 16.371], [1.066, 0.105, 14.479], [2.599, 9.969, 23.864], [4.413, 9.929, 18.223], [0.855, 4.681, 21.916], [9.776, 5.942, 15.231], [0.851, 8.676, 23.495], [2.6, 6.088, 22.4], [0.847, 9.93, 21.911], [2.615, 0.732, 20.109], [2.924, 2.581, 14.817], [4.349, 9.925, 21.909], [0.851, 3.424, 23.497], [7.852, 1.951, 22.105], [2.598, 2.274, 23.92], [6.202, 5.918, 20.305], [7.771, 7.101, 19.585], [4.412, 7.144, 18.855], [9.586, 6.465, 20.244], [9.602, 7.525, 23.922], [7.156, 9.344, 16.076], [6.1, 9.966, 23.865], [7.691, -0.091, 19.815], [0.852, 7.207, 22.105], [2.611, 5.869, 20.309], [3.512, 5.113, 15.296], [9.599, 9.967, 23.869], [4.443, 8.788, 19.826], [9.602, 0.839, 22.394], [4.351, 8.674, 23.493], [0.884, -0.137, 19.693], [2.6, 7.528, 23.923], [5.916, 0.785, 20.19], [1.641, 7.632, 15.147], [7.853, 9.924, 21.909], [4.35, 7.2, 22.107], [0.856, 6.367, 17.854], [9.716, 8.442, 15.888], [7.493, 6.508, 17.817], [5.213, 9.98, 16.33], [0.85, 1.958, 22.102], [4.176, 1.523, 18.94], [1.77, 8.592, 19.642], [7.852, 7.201, 22.106], [9.598, 4.716, 23.866], [9.071, 10.043, 17.046], [9.594, 0.61, 20.303], [6.421, 8.674, 19.936], [6.101, 2.274, 23.919], [4.347, 4.673, 21.913], [0.987, 6.779, 19.696], [4.261, 3.193, 19.763], [7.848, 4.675, 21.911], [4.35, 1.951, 22.106], [6.099, 4.716, 23.869], [4.349, 3.423, 23.496], [9.602, 2.275, 23.922], [2.598, 0.84, 22.391], [8.758, 8.897, 18.866], [6.101, 7.526, 23.92], [7.851, 3.422, 23.494], [2.6, 4.717, 23.876], [0.695, 3.766, 14.497], [9.168, 0.958, 15.711], [10.891, 6.94, 16.259], [8.385, 4.001, 14.251], [5.309, 5.654, 12.972], [5.567, 6.398, 16.879], [6.734, 4.896, 14.108], [4.602, 4.667, 17.786], [10.884, 0.179, 17.77], [5.39, 1.684, 16.916], [2.459, 4.273, 13.947], [7.716, 2.426, 16.305], [4.608, 8.165, 15.948], [8.812, 8.441, 13.495], [8.021, 7.918, 15.106], [6.82, 6.591, 14.895], [3.721, 7.185, 14.14], [9.648, 3.482, 16.463], [0.924, 1.744, 15.948], [4.223, 0.133, 14.797]]}, "run_times": ["melt and quench of 2 cells with the learned potential PET-MAD, 64 runs (164 atoms): 2,057 to 6,006 s each on 4 vCPUs (AMD EPYC, Intel Xeon).", "r²SCAN relaxation in VASP, 128 runs (164 atoms): 803 to 10,857 s each on 16 vCPUs (AMD EPYC, Intel Xeon).", "HSE06 single point in VASP, 4 runs (164 atoms): 1,574 to 2,315 s each on 16 vCPUs (AMD EPYC, Intel Xeon)."]}